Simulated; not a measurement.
{"formula": "Co2GaAl", "space_group": "P4/mmm", "property": "plasma frequency and Fermi velocity", "method": {"name": "r²SCAN", "program": "The DFT code and BoltzTraP2 26.3.1", "known_error": "In our tests on 28 metals, its plasma frequencies missed the measured ones by 13% in the median and were mostly too high, most of all in the magnets Fe and FeSn, at 1.7 and 2.6 times the measured."}, "notes": ["BoltzTraP2 interpolated the bands from 678 irreducible k-points. The sums over the Fermi surface are at 300 K, without spin–orbit coupling. The plasma frequency is Drude's, unscreened. All electrons are taken to have one mean free path λ, which isn't calculated. Correlations that make electrons heavier are left out.", "These are the figures of the magnetic order that is given, and can change much with that order.", "The remaining notes are on the crystal's structure and ground state.", "r²SCAN puts the magnetic metals Cr, Fe and Co too low in energy beside many of their compounds, so one that has been made can seem unstable, most of all where that element is among its competing phases.", "r²SCAN can give a metal moments that are too large, or that the real one lacks, and can choose the wrong order."], "values": {"plasma_frequency_eV": 4.27, "rms_fermi_velocity_1e5_m_per_s": 6.19, "resistivity_times_mean_free_path_1e-16_ohm_m2": 18.7, "lowest_plasma_frequency_eV": 4.07, "highest_plasma_frequency_eV": 4.66, "resistivity_times_mean_free_path_along_best_axis_1e-16_ohm_m2": 15.3, "resistivity_times_mean_free_path_along_worst_axis_1e-16_ohm_m2": 21.1}, "structure": {"cell": {"a": 3.973, "c": 2.919}, "sites": [["Co", "2e", 0, 0.5, 0.5], ["Ga", "1a", 0, 0, 0], ["Al", "1c", 0.5, 0.5, 0]], "relaxed_in": "r²SCAN", "starting_structure": "a calculated one from the Alexandria database"}, "ground_state": {"method": "r²SCAN", "program": "dft", "energy_above_hull_meV_per_atom": 2, "magnetic_order": "antiferromagnetic"}, "notes_on_the_results": {"notes": ["The plasma frequency is 4.07 eV in the ab plane and 4.66 along c, with a root mean square of 4.27. On their own k-mesh, these sums have 0.21 states per eV and atom at the Fermi level.", "The resistivity times λ is 21.1 × 10⁻¹⁶ Ω m² in the ab plane and 15.3 along c, with a harmonic mean of 18.7."]}, "run_times": {"this_property": ["r²SCAN single point with band energies, 3 runs (4 atoms, 4,608 k-points, spin-polarised): from 12 s (bands at 288 k-points) to 21 s (bands at 678 k-points) on 16 vCPUs (AMD EPYC), summing to 45 s.", "BoltzTraP2, band interpolation and Boltzmann transport, 2 runs (4 atoms, 8 bands): 16 s (288 irreducible k-points) and 17 s (678 irreducible k-points) on 4 vCPUs (AMD EPYC).", "Together these used 14 vCPU-minutes."]}}